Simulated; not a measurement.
{"formula": "Zn2Sn2Sb3P", "space_group": "C2", "property": "quasiparticle band gap", "method": {"name": "G₀W₀ from r²SCAN, without phonons or spin–orbit coupling, but for the values that name the coupling", "program": "dft", "known_error": "In our tests on 16 semiconductors with heavy atoms, none an oxide, G₀W₀ from r²SCAN missed the measured band gap by 0.2 eV on average without spin–orbit coupling, and by 0.13 with it."}, "notes": ["For the gap with spin–orbit coupling, each band edge is moved as the coupling moves it in r²SCAN.", "The DFT code gives the quasiparticle levels, and our own scripts extrapolate them in plane waves and k-points and interpolate them onto a denser mesh of k-points.", "Coordinates of k are in the reciprocal axes of the conventional cell.", "The remaining notes are on the crystal's structure and ground state.", "The ground state's two gaps alone don't show whether spin–orbit coupling has inverted the bands."], "structure": {"cell": {"a": 13.663, "b": 6.126, "c": 6.108, "beta": 116.38}, "sites": [["Zn", "4c", 0.1148, 0, 0.8399], ["Sn", "4c", 0.1212, 0.4611, 0.3856], ["Sb", "2a", 0, 0.7525, 0], ["Sb", "4c", 0.2494, 0.7282, 0.7824], ["P", "2b", 0, 0.2131, 0.5]], "relaxed_in": "r²SCAN+rVV10", "starting_structure": "a calculated one from the Open Quantum Materials Database"}, "values": {"band_gap_eV": 0.56, "gap_type": "direct", "valence_top_at": "Γ", "conduction_bottom_at": "Γ", "least_direct_gap_eV": 0.56, "numerical_error_eV": 0.06, "quasiparticle_weight_at_valence_top": 0.74, "quasiparticle_weight_at_conduction_bottom": 0.75, "gap_between_the_same_states_in_r²SCAN_eV": 0.32, "gap_between_the_same_states_with_bare_exchange_eV": 4.7, "band_gap_with_spin_orbit_eV": 0.44, "valence_top_with_spin_orbit_at": "near k = (0.02, 0, 0)", "conduction_bottom_with_spin_orbit_at": "near k = (0.02, 0, 0)", "least_direct_gap_with_spin_orbit_eV": 0.44}, "ground_state": {"method": "r²SCAN+rVV10", "program": "dft", "energy_above_hull_meV_per_atom": 21, "band_gap_eV": 0.31, "band_gap_with_spin_orbit_eV": 0.18, "magnetic_order": "none"}, "notes_on_the_results": {"notes": ["G₀W₀ starts from r²SCAN without rVV10, whose gap on this structure is 0.32 eV.", "On 72 k-points, with the screening and the empty bands cut off at 100 eV, G₀W₀'s gap is an unconverged 0.63 eV. Extrapolating the mesh, from 24 and 72 points, changes that by +0.04 eV. Extrapolating the basis, by runs with harder PAW files and cutoffs of up to 260 eV on a coarser mesh, and by a remainder that is fitted to higher cutoffs in small cells, changes it by −0.10 eV. The numerical error is about ±0.06 eV, mostly from the basis.", "With the coupling, r²SCAN's least direct gap is 0.20 eV. Its bands are taken not to be inverted, since the states on the gap's two sides don't exchange their weights on the elements."]}, "run_times": {"this_property": ["G₀W₀@r²SCAN quasiparticle energies with their ground state, 4 runs (8 atoms): from 14 s (4 k-points, 571 bands, 100 eV screening cutoff) to 62 s (24 k-points, 571 bands, 100 eV screening cutoff) on 4 vCPUs (AMD EPYC), summing to 2.3 min.", "G₀W₀@r²SCAN quasiparticle energies with their ground state (8 atoms, 72 k-points, 571 bands, 100 eV screening cutoff): 47 s on 60 vCPUs (Intel Xeon).", "G₀W₀@r²SCAN quasiparticle energies with their ground state (8 atoms, 4 k-points, 2,256 bands, 260 eV screening cutoff): 33 s on 16 vCPUs (AMD EPYC).", "r²SCAN+rVV10 single point with band energies (8 atoms, 96 k-points, bands at 28 k-points): 15 s on 4 vCPUs (AMD EPYC 9R14).", "r²SCAN single point, 2 runs (8 atoms): 11 s (36 k-points) and 37 s (200 k-points) on 4 vCPUs (Intel Xeon).", "r²SCAN single point with band energies, 3 runs (8 atoms, 96 k-points): from 8 s (bands at 5 k-points) to 37 s (bands at 185 k-points) on 4 vCPUs (Intel Xeon 6975P-C), summing to 60 s.", "r²SCAN+SOC single point with band energies, 2 runs (8 atoms, 75 k-points): 15 s (bands at 8 k-points) and 39 s (with a search for the band edges over many further k-points) on 16 vCPUs (AMD EPYC).", "r²SCAN single point with band energies, 2 runs (8 atoms): 14 s (75 k-points, bands at 8 k-points) and 15 s (96 k-points, bands at 2 k-points) on 4 vCPUs (AMD EPYC).", "r²SCAN+rVV10 single point with band energies (8 atoms, 96 k-points, bands at 2 k-points): 15 s on 4 vCPUs (AMD EPYC).", "Together these used 91 vCPU-minutes."]}}